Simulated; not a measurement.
{"formula": "K2YUS4", "space_group": "P2/m", "property": "magnetic ground state among collinear orders", "method": {"name": "r²SCAN+rVV10", "program": "dft", "known_error": "On compounds of Ce, Yb and the actinides in our tests, it told rightly whether a magnet has a net moment or is an antiferromagnet in 29 of 41, and gave moments to 30 of 43 that have no magnetic order. Its competing phases and elements may have used any of our builds. Put on one zero, their energies agreed within 0.13 meV per atom in nine of ten, but about one magnetic run in fifty ended in another state."}, "notes": ["The moments are spins alone, and a site's is that within a sphere whose radius is about 0.4 of its atom's shortest bond.", "The values with spin–orbit coupling rest on a further run, with no atom moved and the spins started along c. All the others leave it out. A small change in an actinide's spin doesn't show that the coupling matters little.", "The polarisation is averaged over about 0.1 eV.", "A partly filled 5f shell has several states in r²SCAN, and a calculation can end in one that is up to 0.1 eV per atom above the lowest, with another gap and another ranking of the magnetic orders.", "The moments on uranium are the spins alone, without the orbital moment, which opposes the spin and is usually as large or larger. The real moments on uranium, and their order, may be quite different, or they may vanish.", "r²SCAN+rVV10 can give a metal moments that are too large, or that the real one lacks, and can choose the wrong order."], "caution": "Some of these results are doubtful; see the notes after them.", "values": {"magnetic_order": "ferromagnetic", "kind_of_order_is_decided_in_this_method": false, "net_moment_μB_per_formula_unit": 3.0, "magnetisation_T": 0.17, "site_moments_μB": {"Y": 0.04, "U": 2.5}, "spin_polarisation_at_fermi_level_percent": 95, "whole_band_gap_of_the_insulating_spin_eV": 2.97, "with_spin_orbit": {"sizes_of_spin_moments_μB": {"U": 2.35}, "net_spin_moment_μB_per_formula_unit": 2.88}, "without_it_on_the_same_k_points": {"sizes_of_spin_moments_μB": {"U": 2.49}, "net_spin_moment_μB_per_formula_unit": 3.0}, "list_of_orders": [{"order": "parallel spins", "energy_meV_per_magnetic_atom": 0}, {"order": "spins opposed in none of the U–U pairs at 4.06 Å, all at 7.08 Å and all at 7.64 Å", "energy_meV_per_magnetic_atom": 2.1}, {"order": "spins opposed in none of the U–U pairs at 4.06 Å, none at 7.08 Å and all at 7.64 Å", "energy_meV_per_magnetic_atom": 3.8}, {"order": "spins opposed in none of the U–U pairs at 4.06 Å, all at 7.08 Å and none at 7.64 Å", "energy_meV_per_magnetic_atom": 7.8}, {"order": "spins opposed in all of the U–U pairs at 4.06 Å, all at 7.08 Å and all at 7.64 Å", "energy_meV_per_magnetic_atom": 29}]}, "structure": {"cell": {"a": 7.083, "b": 4.057, "c": 7.64, "beta": 107.84}, "sites": [["K", "1a", 0, 0, 0], ["K", "1e", 0.5, 0.5, 0], ["Y", "1f", 0, 0.5, 0.5], ["U", "1g", 0.5, 0, 0.5], ["S", "2m", 0.2308, 0, 0.7059], ["S", "2n", 0.2586, 0.5, 0.2924]], "relaxed_in": "r²SCAN+rVV10", "starting_structure": "a calculated one from the Alexandria database"}, "ground_state": {"method": "r²SCAN+rVV10", "program": "dft", "energy_above_hull_meV_per_atom": 8}, "notes_on_the_results": {"notes": ["By their coarse meshes of k-points, the list's energies can be several meV off.", "The magnetic order is undecided, since the lowest states are too close to rank with confidence. One of them has opposed spins and no net moment, and the values are for another.", "This is the lowest state found from ten collinear starts. The list's distances and energies, per U, are from rougher runs with fewer k-points, on the structure relaxed from parallel spins. With the two compared states relaxed and with the full k-points, the best other state lies 2.5 meV per U higher. The list leaves out further states, from +24 up.", "It is a half-metal, with its gap in the minority spin. r²SCAN puts the filled 5f levels of uranium too high and the empty ones too low, which can close a gap, and then makes its magnetic order and spin polarisation unreliable."]}}